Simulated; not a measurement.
{"formula": "In3AlF6", "space_group": "Fm-3m", "property": "refractive index and optical absorption", "method": {"name": "r²SCAN by independent particles, moved to HSE06's gap, without excitons, local fields, phonons or spin–orbit coupling", "program": "dft", "known_error": "In our tests on 54 crystals with direct gaps over 1.2 eV, it missed the refractive index measured below the gap by 3% on average, while Abbe numbers were about a quarter too high, and absorption near the edge was often only half the measured."}, "notes": ["The onsets share the error of HSE06's gap. In our tests on 31 oxides and halides of Zn, Cd, Ga, In, Ge, Sn or Sb, HSE06's gap was nearly always narrower than the measured one, by 0.55 eV on average.", "The remaining notes are on the crystal's structure and ground state.", "The gap of a halide in r²SCAN is typically 25 to 35% too narrow, by our tests."], "structure": {"cell": {"a": 8.784}, "sites": [["In", "4a", 0, 0, 0], ["In", "8c", 0.25, 0.25, 0.25], ["Al", "4b", 0.5, 0.5, 0.5], ["F", "24e", 0.2937, 0, 0]], "relaxed_in": "r²SCAN", "starting_structure": "a calculated one from the Alexandria database"}, "values": {"refractive_index_at_long_wavelengths": 1.97, "electronic_permittivity": 3.89, "refractive_index_at_589_nm": 2.09, "abbe_number": 11, "onset_of_direct_absorption_at_1_per_μm_eV": 3.32, "onset_above_band_gap_eV": 0.31, "onset_of_direct_absorption_at_10_per_μm_eV": 3.48, "direct_absorption_at_589_nm_per_μm": 0, "efficiency_of_an_ideal_solar_cell_0.5_μm_thick_by_direct_absorption_percent": 1.9}, "ground_state": {"method": "r²SCAN", "program": "dft", "energy_above_hull_meV_per_atom": 113, "magnetic_order": "none"}, "notes_on_the_results": {"notes": ["Every transition is moved up by 0.63 eV, which makes the least direct gap 3.32 eV, as in HSE06. The band gap in HSE06 is 3.01 eV, and without phonons nothing is absorbed between the two.", "The transition across r²SCAN's least direct gap, at W, is weak: its Kane energy 2|p|²/m is 0.91 eV, as a mean over polarisations. The first transition at that point whose mean Kane energy is 1 eV or more lies 1.29 eV higher.", "Up to 10 eV, the mean ε₂, smoothed by 0.1 eV, has peaks of 6.3 at 4.8 eV, 5.0 at 5.9 eV, 4.5 at 7.4 eV and 1.6 at 9.7 eV.", "Sunlight (AM1.5G) offers 1.8 mA/cm² above the band gap of 3.01 eV, of which a film 500 nm thick on a mirror, with no reflection at its front, absorbs 0.8 by direct transitions. With only the radiative loss of a perfect absorber with that gap, a film's efficiency would be 1.9%. With so indirect a gap a real film also absorbs with a phonon's help, as silicon does, and could be far more efficient."]}, "run_times": {"this_property": ["HSE06 single point (10 atoms, 4×4×4 k-mesh): 8 s on 16 vCPUs (AMD EPYC).", "r²SCAN single point with independent-particle optics (10 atoms, 5×5×5 k-mesh, 77 bands, k·p interpolation between the k-points): 10 s on 4 vCPUs (AMD EPYC).", "r²SCAN single point with independent-particle optics (10 atoms, 5×5×5 k-mesh, 1 k-point for the optics, 18 empty bands): 4 s on 4 vCPUs (AMD EPYC).", "Together these used 3.1 vCPU-minutes."]}}